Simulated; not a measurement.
{"series": "A film of polar (Pca2₁) Hf₀.₅Zr₀.₅O₂ (001), at the polar bulk's lattice, between N-ended TiN(111) electrodes", "what_changes": "the film's thickness", "about": "These values are gathered from the members' own records, and the series may have further members that aren't given here. A pair of members is compared in the methods that have both. The methods disagree on it if two put it in opposite orders, each by more than any stated margin, and it's otherwise too close to tell if one is within that margin. Signs are counted likewise. A percentage is null where the mean size is within the margin. Agreement between methods doesn't show that they're right.", "quantities": [{"quantity": "the upward polarisation in the film's middle, as a share of the bulk's at the same strain, after relaxing from the upward state", "methods_and_checks": ["Each is a shorted, periodic stack at 0 K, relaxed in r²SCAN+rVV10 in VASP from one domain, with interfaces that the learned potential PET-MAD proposed. The other methods are single points on that structure. The electrodes are strained onto the film, by amounts and in cells that can differ between members. An alloy is one ordered arrangement. A stack with an electrode of pure Fe, Co or Ni has collinear spin, and any other has no spin, even if it's magnetic. The barriers' changes on switching also miss our mark. Eight are a mean of 0.7 eV (130%) from measured ones, which is worse than guessing no change. SrRuO₃'s screening length on BaTiO₃ is 2.1 and 3.4 times two measured ones. An electrode twice as thick moved two stacks' changes by 0.05 eV (14 and 10%). Faces of nearly the same energy can have very different barriers, and the search can miss a lower one. Between HfO₂, Hf₀.₅Zr₀.₅O₂ and ZrO₂ on one electrode, beyond the usual shift between those films, 30% of the barriers differed by over 0.25 eV (14% of their mean), and the worst by 2.5 eV, which can reverse the change on switching. So such a difference may come from the face that was found, and not from the film or electrode."], "members": [{"member": "4 cation planes", "note": "Polarised upwards: Its middle is no longer one crystal: its layers differ, or its cells side by side do, as in domains. So no barrier or polarisation is given. The film is reconstructed at both faces, which can move a barrier by several tenths of an eV. It has doubts on a distorted electrode and its thinness."}, {"member": "6 cation planes", "note": "The film is reconstructed at the face that the polarisation points towards, which can move a barrier by several tenths of an eV. It has doubts on a distorted electrode and its thinness.", "r²SCAN+rVV10": 1.3}, {"member": "8 cation planes", "note": "The film is reconstructed at the face that the polarisation points towards, which can move a barrier by several tenths of an eV. It has doubts on a distorted electrode.", "r²SCAN+rVV10": 1.26}, {"member": "10 cation planes", "note": "The film is reconstructed at the face that the polarisation points towards, which can move a barrier by several tenths of an eV. It has doubts on a distorted electrode.", "r²SCAN+rVV10": 1.22}]}, {"quantity": "the electron barrier at the top electrode, with the polarisation pointing towards it, with HSE06's band edges, in eV", "methods_and_checks": ["Each is a shorted, periodic stack at 0 K, relaxed in r²SCAN+rVV10 in VASP from one domain, with interfaces that the learned potential PET-MAD proposed. The other methods are single points on that structure. The electrodes are strained onto the film, by amounts and in cells that can differ between members. An alloy is one ordered arrangement. A stack with an electrode of pure Fe, Co or Ni has collinear spin, and any other has no spin, even if it's magnetic. A barrier is the distance from the Fermi level to the film's band edge, extrapolated to its outermost cations along the straight line of the electrostatic potential at its middle's atoms, whose slope is the field. In a polar (001) fluorite that line is fitted with a tail from each face, which falls to 31% a plane, so its field is the one that the middle would have without the faces' distortions. The values with HSE06's edges are r²SCAN+rVV10's, moved by HSE06's shift of the edge in the film's bulk, so for one bulk their changes are r²SCAN+rVV10's own. These ideal interfaces miss our marks against measured ones, which are rough, oxidised and full of defects. Our 52 barriers with HSE06's edges are a mean of 0.6 eV (28%) off, counting three that we couldn't calculate as wholly wrong, and their changes between electrodes 0.47 eV (94%), with 71% of signs right. In GaN the Fermi level always came out too near the valence band, by up to 1.2 eV. In our own tests, HSE06 in the whole stack differed from its edges alone by a mean of 0.15 eV, and by up to 0.7 (25%). An electrode twice as thick moved two stacks' barriers by up to 0.07 eV (3%), and Quantum ESPRESSO matched VASP's PBEsol barriers to a mean of 0.01 eV (under 1%). Faces of nearly the same energy can have very different barriers, and the search can miss a lower one. Between HfO₂, Hf₀.₅Zr₀.₅O₂ and ZrO₂ on one electrode, beyond the usual shift between those films, 30% of the barriers differed by over 0.25 eV (14% of their mean), and the worst by 2.5 eV, which can reverse the change on switching. So such a difference may come from the face that was found, and not from the film or electrode."], "members": [{"member": "8 cation planes", "note": "The film is reconstructed at the face that the polarisation points towards, which can move a barrier by several tenths of an eV. It has doubts on a distorted electrode.", "HSE06's edges on r²SCAN+rVV10's line-up": 4.68}, {"member": "10 cation planes", "note": "The film is reconstructed at the face that the polarisation points towards, which can move a barrier by several tenths of an eV. It has doubts on a distorted electrode.", "HSE06's edges on r²SCAN+rVV10's line-up": 4.69}]}, {"quantity": "the electron barrier at the top electrode, with the polarisation pointing towards it, in eV", "methods_and_checks": ["Each is a shorted, periodic stack at 0 K, relaxed in r²SCAN+rVV10 in VASP from one domain, with interfaces that the learned potential PET-MAD proposed. The other methods are single points on that structure. The electrodes are strained onto the film, by amounts and in cells that can differ between members. An alloy is one ordered arrangement. A stack with an electrode of pure Fe, Co or Ni has collinear spin, and any other has no spin, even if it's magnetic. A barrier is the distance from the Fermi level to the film's band edge, extrapolated to its outermost cations along the straight line of the electrostatic potential at its middle's atoms, whose slope is the field. In a polar (001) fluorite that line is fitted with a tail from each face, which falls to 31% a plane, so its field is the one that the middle would have without the faces' distortions. These ideal interfaces miss our marks against measured ones, which are rough, oxidised and full of defects. Our 52 barriers with HSE06's edges are a mean of 0.6 eV (28%) off, counting three that we couldn't calculate as wholly wrong, and their changes between electrodes 0.47 eV (94%), with 71% of signs right. In GaN the Fermi level always came out too near the valence band, by up to 1.2 eV. In our own tests, HSE06 in the whole stack differed from its edges alone by a mean of 0.15 eV, and by up to 0.7 (25%). An electrode twice as thick moved two stacks' barriers by up to 0.07 eV (3%), and Quantum ESPRESSO matched VASP's PBEsol barriers to a mean of 0.01 eV (under 1%). Faces of nearly the same energy can have very different barriers, and the search can miss a lower one. Between HfO₂, Hf₀.₅Zr₀.₅O₂ and ZrO₂ on one electrode, beyond the usual shift between those films, 30% of the barriers differed by over 0.25 eV (14% of their mean), and the worst by 2.5 eV, which can reverse the change on switching. So such a difference may come from the face that was found, and not from the film or electrode."], "members": [{"member": "8 cation planes", "note": "The film is reconstructed at the face that the polarisation points towards, which can move a barrier by several tenths of an eV. It has doubts on a distorted electrode.", "r²SCAN+rVV10": 4.26, "PBEsol": 3.85, "LDA": 3.81, "RPBE": 3.92, "TASK": 4.78}, {"member": "10 cation planes", "note": "The film is reconstructed at the face that the polarisation points towards, which can move a barrier by several tenths of an eV. It has doubts on a distorted electrode.", "r²SCAN+rVV10": 4.27, "PBEsol": 3.85, "LDA": 3.81, "RPBE": 3.92}], "agreement": {"margin": 0.05, "all methods": {"on_each_member's_sign": {"agree": 2, "disagree": 0}, "on_each_pair's_order": {"agree": 0, "disagree": 0, "too_close_to_tell": 1}}, "PBEsol against r²SCAN+rVV10": {"on_each_member's_sign": {"agree": 2, "disagree": 0}, "on_each_pair's_order": {"agree": 0, "disagree": 0, "too_close_to_tell": 1}, "mean_difference": -0.415, "mean_absolute_difference_as_percent_of_the_mean_size": 9.7, "mean_absolute_difference_in_changes_between_members_as_percent_of_their_mean_size": null}, "LDA against r²SCAN+rVV10": {"on_each_member's_sign": {"agree": 2, "disagree": 0}, "on_each_pair's_order": {"agree": 0, "disagree": 0, "too_close_to_tell": 1}, "mean_difference": -0.455, "mean_absolute_difference_as_percent_of_the_mean_size": 10.7, "mean_absolute_difference_in_changes_between_members_as_percent_of_their_mean_size": null}, "RPBE against r²SCAN+rVV10": {"on_each_member's_sign": {"agree": 2, "disagree": 0}, "on_each_pair's_order": {"agree": 0, "disagree": 0, "too_close_to_tell": 1}, "mean_difference": -0.345, "mean_absolute_difference_as_percent_of_the_mean_size": 8.1, "mean_absolute_difference_in_changes_between_members_as_percent_of_their_mean_size": null}}}, {"quantity": "the electron barrier at the top electrode, with the polarisation pointing away from it, with HSE06's band edges, in eV", "methods_and_checks": ["Each is a shorted, periodic stack at 0 K, relaxed in r²SCAN+rVV10 in VASP from one domain, with interfaces that the learned potential PET-MAD proposed. The other methods are single points on that structure. The electrodes are strained onto the film, by amounts and in cells that can differ between members. An alloy is one ordered arrangement. A stack with an electrode of pure Fe, Co or Ni has collinear spin, and any other has no spin, even if it's magnetic. A barrier is the distance from the Fermi level to the film's band edge, extrapolated to its outermost cations along the straight line of the electrostatic potential at its middle's atoms, whose slope is the field. In a polar (001) fluorite that line is fitted with a tail from each face, which falls to 31% a plane, so its field is the one that the middle would have without the faces' distortions. The values with HSE06's edges are r²SCAN+rVV10's, moved by HSE06's shift of the edge in the film's bulk, so for one bulk their changes are r²SCAN+rVV10's own. These ideal interfaces miss our marks against measured ones, which are rough, oxidised and full of defects. Our 52 barriers with HSE06's edges are a mean of 0.6 eV (28%) off, counting three that we couldn't calculate as wholly wrong, and their changes between electrodes 0.47 eV (94%), with 71% of signs right. In GaN the Fermi level always came out too near the valence band, by up to 1.2 eV. In our own tests, HSE06 in the whole stack differed from its edges alone by a mean of 0.15 eV, and by up to 0.7 (25%). An electrode twice as thick moved two stacks' barriers by up to 0.07 eV (3%), and Quantum ESPRESSO matched VASP's PBEsol barriers to a mean of 0.01 eV (under 1%). Faces of nearly the same energy can have very different barriers, and the search can miss a lower one. Between HfO₂, Hf₀.₅Zr₀.₅O₂ and ZrO₂ on one electrode, beyond the usual shift between those films, 30% of the barriers differed by over 0.25 eV (14% of their mean), and the worst by 2.5 eV, which can reverse the change on switching. So such a difference may come from the face that was found, and not from the film or electrode."], "members": [{"member": "8 cation planes", "note": "The film is reconstructed at the face that the polarisation points towards, which can move a barrier by several tenths of an eV. It has doubts on a distorted electrode.", "HSE06's edges on r²SCAN+rVV10's line-up": 3.17}, {"member": "10 cation planes", "note": "The film is reconstructed at the face that the polarisation points towards, which can move a barrier by several tenths of an eV. It has doubts on a distorted electrode.", "HSE06's edges on r²SCAN+rVV10's line-up": 3.04}]}, {"quantity": "the electron barrier at the top electrode, with the polarisation pointing away from it, in eV", "methods_and_checks": ["Each is a shorted, periodic stack at 0 K, relaxed in r²SCAN+rVV10 in VASP from one domain, with interfaces that the learned potential PET-MAD proposed. The other methods are single points on that structure. The electrodes are strained onto the film, by amounts and in cells that can differ between members. An alloy is one ordered arrangement. A stack with an electrode of pure Fe, Co or Ni has collinear spin, and any other has no spin, even if it's magnetic. A barrier is the distance from the Fermi level to the film's band edge, extrapolated to its outermost cations along the straight line of the electrostatic potential at its middle's atoms, whose slope is the field. In a polar (001) fluorite that line is fitted with a tail from each face, which falls to 31% a plane, so its field is the one that the middle would have without the faces' distortions. These ideal interfaces miss our marks against measured ones, which are rough, oxidised and full of defects. Our 52 barriers with HSE06's edges are a mean of 0.6 eV (28%) off, counting three that we couldn't calculate as wholly wrong, and their changes between electrodes 0.47 eV (94%), with 71% of signs right. In GaN the Fermi level always came out too near the valence band, by up to 1.2 eV. In our own tests, HSE06 in the whole stack differed from its edges alone by a mean of 0.15 eV, and by up to 0.7 (25%). An electrode twice as thick moved two stacks' barriers by up to 0.07 eV (3%), and Quantum ESPRESSO matched VASP's PBEsol barriers to a mean of 0.01 eV (under 1%). Faces of nearly the same energy can have very different barriers, and the search can miss a lower one. Between HfO₂, Hf₀.₅Zr₀.₅O₂ and ZrO₂ on one electrode, beyond the usual shift between those films, 30% of the barriers differed by over 0.25 eV (14% of their mean), and the worst by 2.5 eV, which can reverse the change on switching. So such a difference may come from the face that was found, and not from the film or electrode."], "members": [{"member": "8 cation planes", "note": "The film is reconstructed at the face that the polarisation points towards, which can move a barrier by several tenths of an eV. It has doubts on a distorted electrode.", "r²SCAN+rVV10": 2.75, "PBEsol": 2.41, "LDA": 2.38, "RPBE": 2.46, "TASK": 3.18}, {"member": "10 cation planes", "note": "The film is reconstructed at the face that the polarisation points towards, which can move a barrier by several tenths of an eV. It has doubts on a distorted electrode.", "r²SCAN+rVV10": 2.61, "PBEsol": 2.29, "LDA": 2.28, "RPBE": 2.35}], "agreement": {"margin": 0.05, "all methods": {"on_each_member's_sign": {"agree": 2, "disagree": 0}, "on_each_pair's_order": {"agree": 1, "disagree": 0}}, "PBEsol against r²SCAN+rVV10": {"on_each_member's_sign": {"agree": 2, "disagree": 0}, "on_each_pair's_order": {"agree": 1, "disagree": 0}, "mean_difference": -0.33, "mean_absolute_difference_as_percent_of_the_mean_size": 12.3, "mean_absolute_difference_in_changes_between_members_as_percent_of_their_mean_size": 14.3}, "LDA against r²SCAN+rVV10": {"on_each_member's_sign": {"agree": 2, "disagree": 0}, "on_each_pair's_order": {"agree": 1, "disagree": 0}, "mean_difference": -0.35, "mean_absolute_difference_as_percent_of_the_mean_size": 13.1, "mean_absolute_difference_in_changes_between_members_as_percent_of_their_mean_size": 28.6}, "RPBE against r²SCAN+rVV10": {"on_each_member's_sign": {"agree": 2, "disagree": 0}, "on_each_pair's_order": {"agree": 1, "disagree": 0}, "mean_difference": -0.275, "mean_absolute_difference_as_percent_of_the_mean_size": 10.3, "mean_absolute_difference_in_changes_between_members_as_percent_of_their_mean_size": 21.4}}}, {"quantity": "the top electrode's electron barrier with the polarisation pointing away from it, less that with it pointing towards it, in eV", "methods_and_checks": ["Each is a shorted, periodic stack at 0 K, relaxed in r²SCAN+rVV10 in VASP from one domain, with interfaces that the learned potential PET-MAD proposed. The other methods are single points on that structure. The electrodes are strained onto the film, by amounts and in cells that can differ between members. An alloy is one ordered arrangement. A stack with an electrode of pure Fe, Co or Ni has collinear spin, and any other has no spin, even if it's magnetic. A barrier is the distance from the Fermi level to the film's band edge, extrapolated to its outermost cations along the straight line of the electrostatic potential at its middle's atoms, whose slope is the field. In a polar (001) fluorite that line is fitted with a tail from each face, which falls to 31% a plane, so its field is the one that the middle would have without the faces' distortions. A cubic electrode on a perovskite starts from one registry in both polarities, and otherwise each polarity has its own lowest interfaces. A change in their bonding can outweigh the imperfect screening, and reverse the sign. The barriers' changes on switching also miss our mark. Eight are a mean of 0.7 eV (130%) from measured ones, which is worse than guessing no change. SrRuO₃'s screening length on BaTiO₃ is 2.1 and 3.4 times two measured ones. An electrode twice as thick moved two stacks' changes by 0.05 eV (14 and 10%). Faces of nearly the same energy can have very different barriers, and the search can miss a lower one. Between HfO₂, Hf₀.₅Zr₀.₅O₂ and ZrO₂ on one electrode, beyond the usual shift between those films, 30% of the barriers differed by over 0.25 eV (14% of their mean), and the worst by 2.5 eV, which can reverse the change on switching. So such a difference may come from the face that was found, and not from the film or electrode."], "members": [{"member": "8 cation planes", "note": "The film is reconstructed at the face that the polarisation points towards, which can move a barrier by several tenths of an eV. It has doubts on a distorted electrode.", "r²SCAN+rVV10": -1.51, "PBEsol": -1.44, "LDA": -1.44, "RPBE": -1.46, "TASK": -1.59}, {"member": "10 cation planes", "note": "The film is reconstructed at the face that the polarisation points towards, which can move a barrier by several tenths of an eV. It has doubts on a distorted electrode.", "r²SCAN+rVV10": -1.65, "PBEsol": -1.55, "LDA": -1.52, "RPBE": -1.57}], "agreement": {"margin": 0.05, "all methods": {"on_each_member's_sign": {"agree": 2, "disagree": 0}, "on_each_pair's_order": {"agree": 1, "disagree": 0}}, "PBEsol against r²SCAN+rVV10": {"on_each_member's_sign": {"agree": 2, "disagree": 0}, "on_each_pair's_order": {"agree": 1, "disagree": 0}, "mean_difference": 0.085, "mean_absolute_difference_as_percent_of_the_mean_size": 5.4, "mean_absolute_difference_in_changes_between_members_as_percent_of_their_mean_size": 21.4}, "LDA against r²SCAN+rVV10": {"on_each_member's_sign": {"agree": 2, "disagree": 0}, "on_each_pair's_order": {"agree": 1, "disagree": 0}, "mean_difference": 0.1, "mean_absolute_difference_as_percent_of_the_mean_size": 6.3, "mean_absolute_difference_in_changes_between_members_as_percent_of_their_mean_size": 42.9}, "RPBE against r²SCAN+rVV10": {"on_each_member's_sign": {"agree": 2, "disagree": 0}, "on_each_pair's_order": {"agree": 1, "disagree": 0}, "mean_difference": 0.065, "mean_absolute_difference_as_percent_of_the_mean_size": 4.1, "mean_absolute_difference_in_changes_between_members_as_percent_of_their_mean_size": 21.4}}}, {"quantity": "the top electrode's effective screening length, in Å", "methods_and_checks": ["Each is a shorted, periodic stack at 0 K, relaxed in r²SCAN+rVV10 in VASP from one domain, with interfaces that the learned potential PET-MAD proposed. The other methods are single points on that structure. The electrodes are strained onto the film, by amounts and in cells that can differ between members. An alloy is one ordered arrangement. A stack with an electrode of pure Fe, Co or Ni has collinear spin, and any other has no spin, even if it's magnetic. A barrier is the distance from the Fermi level to the film's band edge, extrapolated to its outermost cations along the straight line of the electrostatic potential at its middle's atoms, whose slope is the field. In a polar (001) fluorite that line is fitted with a tail from each face, which falls to 31% a plane, so its field is the one that the middle would have without the faces' distortions. The effective screening length is ε₀ times the barrier's change on switching, over the displacement field's. A cubic electrode on a perovskite starts from one registry in both polarities, and otherwise each polarity has its own lowest interfaces. A change in their bonding can outweigh the imperfect screening, and reverse the sign. The barriers' changes on switching also miss our mark. Eight are a mean of 0.7 eV (130%) from measured ones, which is worse than guessing no change. SrRuO₃'s screening length on BaTiO₃ is 2.1 and 3.4 times two measured ones. An electrode twice as thick moved two stacks' changes by 0.05 eV (14 and 10%). Faces of nearly the same energy can have very different barriers, and the search can miss a lower one. Between HfO₂, Hf₀.₅Zr₀.₅O₂ and ZrO₂ on one electrode, beyond the usual shift between those films, 30% of the barriers differed by over 0.25 eV (14% of their mean), and the worst by 2.5 eV, which can reverse the change on switching. So such a difference may come from the face that was found, and not from the film or electrode."], "members": [{"member": "8 cation planes", "note": "The film is reconstructed at the face that the polarisation points towards, which can move a barrier by several tenths of an eV. It has doubts on a distorted electrode.", "r²SCAN+rVV10": -0.092}, {"member": "10 cation planes", "note": "The film is reconstructed at the face that the polarisation points towards, which can move a barrier by several tenths of an eV. It has doubts on a distorted electrode.", "r²SCAN+rVV10": -0.104}]}, {"quantity": "the field along the polarisation, in MV/cm", "methods_and_checks": ["Each is a shorted, periodic stack at 0 K, relaxed in r²SCAN+rVV10 in VASP from one domain, with interfaces that the learned potential PET-MAD proposed. The other methods are single points on that structure. The electrodes are strained onto the film, by amounts and in cells that can differ between members. An alloy is one ordered arrangement. A stack with an electrode of pure Fe, Co or Ni has collinear spin, and any other has no spin, even if it's magnetic. A barrier is the distance from the Fermi level to the film's band edge, extrapolated to its outermost cations along the straight line of the electrostatic potential at its middle's atoms, whose slope is the field. In a polar (001) fluorite that line is fitted with a tail from each face, which falls to 31% a plane, so its field is the one that the middle would have without the faces' distortions. A cubic electrode on a perovskite starts from one registry in both polarities, and otherwise each polarity has its own lowest interfaces. A change in their bonding can outweigh the imperfect screening, and reverse the sign. The barriers' changes on switching also miss our mark. Eight are a mean of 0.7 eV (130%) from measured ones, which is worse than guessing no change. SrRuO₃'s screening length on BaTiO₃ is 2.1 and 3.4 times two measured ones. An electrode twice as thick moved two stacks' changes by 0.05 eV (14 and 10%). Faces of nearly the same energy can have very different barriers, and the search can miss a lower one. Between HfO₂, Hf₀.₅Zr₀.₅O₂ and ZrO₂ on one electrode, beyond the usual shift between those films, 30% of the barriers differed by over 0.25 eV (14% of their mean), and the worst by 2.5 eV, which can reverse the change on switching. So such a difference may come from the face that was found, and not from the film or electrode."], "members": [{"member": "8 cation planes", "note": "The film is reconstructed at the face that the polarisation points towards, which can move a barrier by several tenths of an eV. It has doubts on a distorted electrode.", "r²SCAN+rVV10": 8.72, "PBEsol": 8.29, "LDA": 8.28, "RPBE": 8.43, "TASK": 9.19}, {"member": "10 cation planes", "note": "The film is reconstructed at the face that the polarisation points towards, which can move a barrier by several tenths of an eV. It has doubts on a distorted electrode.", "r²SCAN+rVV10": 7.37, "PBEsol": 6.94, "LDA": 6.81, "RPBE": 7.02}], "agreement": {"margin": 0.3, "all methods": {"on_each_member's_sign": {"agree": 2, "disagree": 0}, "on_each_pair's_order": {"agree": 1, "disagree": 0}}, "PBEsol against r²SCAN+rVV10": {"on_each_member's_sign": {"agree": 2, "disagree": 0}, "on_each_pair's_order": {"agree": 1, "disagree": 0}, "mean_difference": -0.43, "mean_absolute_difference_as_percent_of_the_mean_size": 5.3, "mean_absolute_difference_in_changes_between_members_as_percent_of_their_mean_size": 0.0}, "LDA against r²SCAN+rVV10": {"on_each_member's_sign": {"agree": 2, "disagree": 0}, "on_each_pair's_order": {"agree": 1, "disagree": 0}, "mean_difference": -0.5, "mean_absolute_difference_as_percent_of_the_mean_size": 6.2, "mean_absolute_difference_in_changes_between_members_as_percent_of_their_mean_size": 8.9}, "RPBE against r²SCAN+rVV10": {"on_each_member's_sign": {"agree": 2, "disagree": 0}, "on_each_pair's_order": {"agree": 1, "disagree": 0}, "mean_difference": -0.32, "mean_absolute_difference_as_percent_of_the_mean_size": 4.0, "mean_absolute_difference_in_changes_between_members_as_percent_of_their_mean_size": 4.4}}}]}